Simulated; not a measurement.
{"formula": "Fe2Si", "space_group": "P-62m", "property": "band gap", "method": {"name": "HSE06, without phonons or spin–orbit coupling", "program": "dft", "known_error": "In our tests HSE06 closed several narrow gaps, of up to 0.3 eV, and an optical one of 0.75 eV. A zero can also be false where the real crystal has a lower symmetry."}, "notes": ["The remaining notes are on the crystal's structure and ground state.", "r²SCAN puts the magnetic metals Cr, Fe and Co too low in energy beside many of their compounds, so one that has been made can seem unstable, most of all where that element is among its competing phases.", "r²SCAN can give a metal moments that are too large, or that the real one lacks, and can choose the wrong order."], "values": {"band_gap_eV": 0.0}, "structure": {"cell": {"a": 6.334, "c": 2.987}, "sites": [["Fe", "3f", 0.3918, 0, 0], ["Fe", "3g", 0.732, 0, 0.5], ["Si", "1a", 0, 0, 0], ["Si", "2d", "1/3", "2/3", 0.5]], "relaxed_in": "r²SCAN", "starting_structure": "a calculated one from the Open Quantum Materials Database"}, "ground_state": {"method": "r²SCAN", "program": "dft", "energy_above_hull_meV_per_atom": 14, "band_gap_eV": 0.0, "magnetic_order": "ferromagnetic"}, "notes_on_the_results": {"notes": ["Neither spin has a gap at the Fermi level in HSE06."]}, "run_times": {"this_property": ["HSE06 single point with band energies (9 atoms, 225 k-points, bands at 13 k-points, spin-polarised): 6.8 min on 16 vCPUs (AMD EPYC).", "HSE06 single point (9 atoms, 225 k-points, spin-polarised): 1.8 min on 16 vCPUs (AMD EPYC).", "Together these used 2.3 vCPU-hours."]}}